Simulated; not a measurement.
{"formula": "MgNi6As3P", "space_group": "P-6m2", "property": "electric field gradients and quadrupole couplings", "method": {"name": "r²SCAN", "program": "our DFT code", "known_error": "In our tests on 74 crystals, 83 quadrupole couplings of various elements lay typically 10% from the measured ones, and within 25% four times in five, though small ones can be far off."}, "notes": ["The gradients are for atoms at rest. Vzz is the tensor's principal value of largest size. A coupling is the size of eQVzz/h, for the isotope's tabulated quadrupole moment Q (Stone, IAEA, INDC(NDS)-0833, 2021). A site's number counts its element's sites in the structure's order."], "caution": "Some of these results are doubtful; see the notes after them.", "values": {"sites": {"Mg": {"Vzz_1e21_V_per_m2": -0.56, "asymmetry": 0.0, "isotope": "25Mg", "quadrupole_coupling_size_MHz": 2.69, "highest_NQR_line_MHz": 0.807}, "Ni1": {"Vzz_1e21_V_per_m2": 2.91, "asymmetry": 0.04, "isotope": "61Ni", "quadrupole_coupling_size_MHz": 11.4, "highest_NQR_line_MHz": 5.7}, "Ni2": {"Vzz_1e21_V_per_m2": -1.16, "asymmetry": 0.73, "isotope": "61Ni", "quadrupole_coupling_size_MHz": 4.55, "highest_NQR_line_MHz": 2.47}, "As": {"Vzz_1e21_V_per_m2": -3.73, "asymmetry": 0.98, "isotope": "75As", "quadrupole_coupling_size_MHz": 28.1, "highest_NQR_line_MHz": 16.1}, "P": {"Vzz_1e21_V_per_m2": -0.81, "asymmetry": 0.0}}}, "structure": {"cell": {"a": 6.814, "c": 3.523}, "sites": [["Mg", "1a", 0, 0, 0], ["Ni", "3j", 0.532, 0.468, 0], ["Ni", "3k", 0.2058, 0.7942, 0.5], ["As", "3k", 0.8181, 0.1819, 0.5], ["P", "1c", "1/3", "2/3", 0]], "relaxed_in": "r²SCAN", "starting_structure": "a calculated one from the Open Quantum Materials Database"}, "ground_state": {"method": "r²SCAN", "program": "our DFT code", "energy_above_hull_meV_per_atom": 58, "magnetic_order": "none"}, "notes_on_the_results": {"notes": ["By Löwdin's projections, As's p orbital along the axis of Vzz holds 1.32 electrons, and the two across it 1.34 each on average. These counts move charge from anions to cations, so they compare only between sites with like neighbours, and to about 0.03 electron. In our tests an imbalance of under 0.2 electron followed the gradient poorly.", "The gradient at Ni1 and Ni2 is less sure than the known error says. In our repeats of gradients over 0.3 × 10²¹ V/m² that passed our other checks, our DFT code's and VASP's sizes differed by over a quarter at 17 of 48 sites of Ni and 12 of 44 of Ir, against 4% of all others.", "At Mg, Ni1, Ni2 and P, a coarser mesh of k-points may change the gradient by up to a quarter, or by 0.04 × 10²¹ V/m² where it is small.", "Where the asymmetry is near 1, Vzz's sign and axis say little."]}, "run_times": {"this_property": ["Our DFT code, r²SCAN single point with electric field gradients (11 atoms, 1,800 k-points): 27 s on 16 vCPUs (AMD EPYC).", "Our DFT code, r²SCAN single point with electric field gradients (11 atoms, 896 k-points): 53 s on 4 vCPUs (AMD EPYC).", "Our DFT code, r²SCAN single point (11 atoms, 896 k-points): 56 s on 4 vCPUs (AMD EPYC).", "Together these used 14 vCPU-minutes."]}}